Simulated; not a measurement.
{"formula": "V3CoN", "space_group": "Cmcm", "property": "relaxed structure and formation energy", "method": {"name": "r²SCAN", "program": "dft", "known_error": "On magnetic metals in our tests, it missed measured formation enthalpies by 0.08 eV per atom and volumes by 2% on average. Its competing phases and elements may have used any of our builds. Put on one zero, their energies agreed within 0.13 meV per atom in nine of ten, but about one magnetic run in fifty ended in another state."}, "notes": ["A learned potential took the relaxation's first steps, and DFT finished it. No distortion of lower symmetry was looked for, except any that an order of spins or orbitals brings, so the crystal may be unstable against one.", "The hull is built from a list of measured and predicted phases of these elements, in the same method. Most of those were relaxed by a learned potential and then loosely by DFT, which in a few left the potential's cell as it was.", "In our tests the cohesive energies of 22 transition metals missed by 0.4 eV per atom on average, and a compound carries its elements' errors in proportion.", "The states at the Fermi level are averaged over about 0.1 eV.", "A label such as V1 counts that element's sites, in the structure's order.", "The formation energy is relative to bcc V, ferromagnetic fcc Co (lower in r²SCAN than its usual form) and N₂ molecules.", "Our list of phases has no other structure of this formula, so none was compared.", "r²SCAN can give a metal moments that are too large, or that the real one lacks, and can choose the wrong order."], "values": {"formation_energy_eV_per_atom": -0.644, "energy_above_hull_meV_per_atom": 74, "cohesive_energy_eV_per_atom": 5.35, "band_gap_eV": 0.0, "states_at_fermi_level_per_eV_per_atom": 0.62, "unenhanced_sommerfeld_coefficient_mJ_per_K2_per_mol_of_atoms": 1.45, "density_g_per_cm3": 6.78, "volume_Å3_per_atom": 11.06, "magnetic_order": "antiferromagnetic", "kind_of_order_is_decided_in_this_method": true, "net_moment_μB_per_formula_unit": 0.0, "dimensions_of_bonding": 3, "is_polar": false, "nearest_neighbours_Å": {"V–N": 1.98, "V–Co": 2.44}, "neighbours": {"V1": "2 N at 1.98 Å (153° apart), 3 Co (2 at 2.44 and 1 at 3.02 Å) and 10 V (4 at 2.77, 4 at 2.84 and 2 at 2.87 Å)", "V2": "2 N at 1.99 Å (92° apart), 3 Co (2 at 2.45 and 1 at 2.55 Å) and 10 V at 2.75 to 3.12 Å", "Co": "9 V (8 at 2.44 to 2.55 and 1 at 3.02 Å) and 2 Co at 2.87 Å", "N": "6 V (2 at 1.98 and 4 at 1.99 Å) [NV₆ octahedron]"}, "lowest_mixture_of_other_formulas": [{"formula": "V2N", "space_group": "P-31m", "share_of_atoms": 0.6, "formation_energy_eV_per_atom": -1.094, "structure_is_from": "the Materials Project"}, {"formula": "VCo", "space_group": "Pm-3m", "share_of_atoms": 0.4, "formation_energy_eV_per_atom": -0.155, "structure_is_from": "the Materials Project"}], "energy_above_that_mixture_meV_per_atom": 74}, "structure": {"cell": {"a": 2.867, "b": 10.003, "c": 7.713}, "sites": [["V", "4c", 0, 0.0462, 0.25], ["V", "8f", 0, 0.3675, 0.0477], ["Co", "4c", 0, 0.7438, 0.25], ["N", "4a", 0, 0, 0]], "relaxed_in": "r²SCAN", "before_relaxation": {"source": "a calculated one from the Open Quantum Materials Database", "space_group": "Cmcm", "cell": {"a": 2.86, "b": 9.896, "c": 7.79}, "sites": [["V", "4c", 0, 0.0458, 0.25], ["V", "8f", 0, 0.3672, 0.0494], ["Co", "4c", 0, 0.7456, 0.25], ["N", "4a", 0, 0, 0]]}}, "run_times": {"relaxation_and_ground_state": ["The learned potential PET-OMat, first guess at the structure, which DFT may not use (10 atoms): 7 s on 4 vCPUs (Intel Xeon).", "r²SCAN single point, 23 runs (10 atoms): from 18 s (288 k-points, light settings) to 60 s (288 k-points, spin-polarised, light settings) on 4 vCPUs (Intel Xeon), summing to 16 min.", "r²SCAN single point, 42 runs (spin-polarised): from 4 s to 32 s (both of those: 10 atoms, 288 k-points, light settings) on 16 vCPUs, summing to 9.1 min.", "r²SCAN relaxation, 3 runs (spin-polarised): from 21 s (20 atoms, 168 k-points, 7 steps) to 30 s (10 atoms, 432 k-points, 8 steps) on 16 vCPUs, summing to 74 s.", "r²SCAN single point with band energies (20 atoms, 450 k-points, bands at 200 k-points, spin-polarised): 1.7 min on 16 vCPUs (Intel Xeon).", "Together these used 4.3 vCPU-hours."]}}